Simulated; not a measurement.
{"title": "The residual resistivity of RhSi (MnP type) with O between the sites, 6.0 for each 100 of all its sites", "composition, at.%": {"Si": 47.2, "Rh": 47.2, "O": 5.7}, "the perfect crystal": "RhSi (MnP type), Pnma (62)", "series": ["The residual resistivity of RhSi (MnP type) with O between the sites", "The residual resistivity of RhSi (MnP type) with defects, about 6 for each 100 of all the crystal's sites", "The residual resistivity of conductors with O between the sites, about 6 for each 100 of all the crystal's sites"], "method": "The Kubo–Greenwood formula, summed by our own script on the levels and velocities of plane-wave PAW DFT in VASP 6.6.1, in r²SCAN, PBEsol and LDA, all on structures that PBEsol relaxed at 520 eV on 2×2×2 k-points. Each method has one self-consistent run on each cell, on 8 other inequivalent k-points, at 400 eV, with a Gaussian smearing of 0.1 eV and the PBE PAW datasets O, Si and Rh. The runs have no spin, and no moments were tried. A periodic cell conducts perfectly by itself, so each one's conductivity, as a mean over directions, was summed with an added scattering rate η of 0.1 to 0.5 eV (a Lorentzian's half width), and fitted to 1/(ρ + aη) + cη. The result is the cells' mean ρ, and the extrapolation is our own. The atoms are at rest, so it leaves out phonons, as well as grain boundaries, surfaces, spin–orbit coupling and localisation beyond the cell.", "structures found by": "Three supercells of different shapes each had 100 Si and 100 Rh sites. In each, 12 O atoms were put at random, but at least 2.45 Å apart, on images of one place. That place is the lowest that the learned potential PET-MAD found for a lone one, by relaxing it from 8 holes and points between neighbours. Each guest's neighbours began displaced as the lone one's are, some by over 0.6 Å. Each cell was shaken and relaxed on PET-MAD, and PBEsol then relaxed its atoms and its cell. The disorder is frozen in, and wasn't annealed. We didn't calculate whether the crystal would hold so much, or would hold it in this form, so a real film may instead have other defects, clusters or a second phase.", "our tests": "We compared about 680 of our results with about 3 defects for each 100 sites, in PBEsol, with the dilute limit by another method and program, which they needn't match exactly. In hosts with ample carriers, about 530 defects with no spin gave a median of 0.99 times that limit, with four fifths between 0.78 and 1.22 times, and all between 0.3 and 2.5. Another 70 weak scatterers, whose limit is under 5 µΩ·cm, gave 0.8 to 2.3 times, and 34 that were run with spin 0.2 to 1.9. In semimetals and other hosts with few carriers, 46 gave 0.1 to 3.3 times. That leaves out the cases that we call unresolved and ten whose guests lay in another place, and no larger amount was compared. The functionals share these errors, so their spread is no bound on them.", "lab check": "This method narrowly passed its lab check on crystals. r²SCAN (or PBEsol, for three with moments) was off by a factor of 1.32 on average, where our limit for passing is 1.35, against the measured residual resistivities of 21 crystals with 2 to 26% of vacancies or solutes. It gave 0.6 to 1.3 times the measured value, but 3.5 times for one nitride whose perfect crystal is unstable. It put in the right order all ten pairs that differ only in amount, and whose measured values differ by over 20%. None had interstitials or exchanged atoms, and none was of NiAl, TiN, Ru, Mo, Rh or Ir.", "doubts": ["The perfect crystal should give zero, but gives 27 µΩ·cm in r²SCAN, 33 µΩ·cm in PBEsol and 33 µΩ·cm in LDA, as the fit can take low transitions between a crystal's own bands for scattering. This value may be too high by about as much.", "Some of these results are doubtful; see the notes after them."], "the methods' range, as % of their mean": 2, "each element's rough share of the states at the Fermi level within the atoms' spheres, in r²SCAN, %": {"Si": 11, "Rh": 86, "O": 2}, "the first cell": {"vectors, Å": [[-5.539, 12.63, -0.035], [-11.125, -6.317, -6.494], [-5.516, -3.183, 12.933]], "atoms, Å": [["O", -5.57, 7.14, 3.08], ["O", -11.02, -2.44, 9.55], ["O", -5.65, -2.36, 9.65], ["O", -10.95, 3.21, 9.14], ["O", -11.02, 5.47, -3.16], ["O", -13.78, 4.94, 5.9], ["O", -13.84, -7.18, -0.3], ["O", -13.85, 4.02, 0.29], ["O", -8.25, -2.94, 0.3], ["O", -11.08, 8.48, 3.16], ["O", -11.08, -0.7, 3.34], ["O", -8.36, 3.79, 0.32], ["Si", -7.05, -2.46, -0.77], ["Si", -14.9, -3.98, 6.75], ["Si", -10.06, -2.39, -2.85], ["Si", -12.12, -3.94, 9.4], ["Si", -7.27, 0.75, -0.36], ["Si", -14.91, -0.95, 6.71], ["Si", -10.1, 0.66, -2.97], ["Si", -12.11, -0.99, 9.3], ["Si", -12.86, 0.64, 6.12], ["Si", -14.9, 2.51, 0.42], ["Si", -15.6, 0.7, 3.58], ["Si", -12.14, 2.42, 2.95], ["Si", -7.31, 3.87, -1.06], ["Si", -14.99, 2.23, 6.89], ["Si", -10.06, 3.89, -2.99], ["Si", -12.24, 2.14, 9.27], ["Si", -12.83, 3.57, 6.16], ["Si", -15.04, 5.42, 0.09], ["Si", -15.66, 3.99, 3.86], ["Si", -12.09, 5.62, 2.9], ["Si", -7.28, 7.06, -0.5], ["Si", -14.9, 5.58, 7.02], ["Si", -10.11, 7.06, -3.12], ["Si", -12.23, 5.56, 9.17], ["Si", -12.75, 7.4, 6.07], ["Si", -9.4, -4.19, 0.16], ["Si", -10.12, -5.41, 3.44], ["Si", -7.11, -3.97, 2.5], ["Si", -7.3, 10.06, -0.34], ["Si", -9.33, -3.93, 6.77], ["Si", -10.07, -5.54, 10.14], ["Si", -12.09, 8.66, 9.46], ["Si", -7.22, -2.21, 6.07], ["Si", -9.53, -0.65, 0.43], ["Si", -10.07, -2.26, 3.5], ["Si", -6.53, -0.68, 2.89], ["Si", -1.71, 0.82, -0.49], ["Si", -9.32, -0.81, 6.89], ["Si", -9.54, -2.39, 10.5], ["Si", -6.58, -0.76, 9.44], ["Si", -7.29, 0.77, 6.15], ["Si", -9.33, 2.31, 0.14], ["Si", -10.08, 0.83, 3.46], ["Si", -6.62, 2.38, 2.93], ["Si", -7.24, 0.89, 12.69], ["Si", -9.38, 2.36, 6.88], ["Si", -10.08, 0.72, 10.08], ["Si", -6.63, 2.39, 9.31], ["Si", -7.36, 3.86, 6.07], ["Si", -9.33, 5.45, 0.46], ["Si", -10.1, 4.01, 3.91], ["Si", -6.53, 5.57, 3.03], ["Si", -18.39, -2.41, 6.05], ["Si", -9.26, 5.69, 6.79], ["Si", -9.89, 3.85, 10.25], ["Si", -17.63, -0.82, 2.71], ["Si", -7.12, 7.18, 6.07], ["Si", -9.42, 8.62, 0.3], ["Si", -9.86, 7.23, 3.58], ["Si", -6.53, 8.7, 3.03], ["Si", -18.4, 0.61, 6.03], ["Si", -9.27, 8.68, 6.89], ["Si", -10.04, 7.05, 10.05], ["Si", -17.62, 2.33, 2.92], ["Si", -18.4, 3.96, -0.12], ["Si", -3.71, -0.81, 0.5], ["Si", -4.43, -2.27, 3.54], ["Si", -17.66, 5.52, -3.98], ["Si", -18.39, 3.99, 5.83], ["Si", -3.82, -0.82, 7.55], ["Si", -15.4, -8.71, 4.29], ["Si", -17.73, 5.58, 2.85], ["Si", -12.87, -5.55, -0.37], ["Si", -3.8, 2.47, 0.43], ["Si", -4.46, 0.84, 3.53], ["Si", -12.13, -3.91, -3.69], ["Si", -12.79, -5.4, 6.1], ["Si", -14.92, -4.01, 0.3], ["Si", -15.67, -5.45, 3.59], ["Si", -12.11, -3.9, 2.82], ["Si", -12.84, -2.45, -0.46], ["Si", -3.82, 5.46, 0.39], ["Si", -4.5, 3.9, 3.68], ["Si", -12.19, -0.77, -3.58], ["Si", -12.84, -2.4, 6.02], ["Si", -14.91, -0.81, 0.49], ["Si", -15.62, -2.42, 3.49], ["Si", -12.23, -0.74, 2.03], ["Si", -12.91, 0.88, -0.48], ["Si", -14.95, 2.25, -6.25], ["Si", -15.61, 0.8, -2.04], ["Si", -12.12, 2.25, -3.71], ["Si", -12.68, 3.99, -0.97], ["Si", -20.42, 2.25, 6.9], ["Si", -15.61, 3.96, -2.96], ["Si", -12.37, 5.47, -4.32], ["Si", -12.86, 7.01, -0.57], ["Si", -14.87, -6.97, 6.81], ["Si", -10.11, -5.52, -3.08], ["Si", -12.11, 8.69, -3.79], ["Rh", -13.82, -5.43, 8.36], ["Rh", -8.33, -0.83, -1.94], ["Rh", -11.09, -2.25, -5.11], ["Rh", -5.5, -0.72, -1.13], ["Rh", -13.83, -2.48, 8.28], ["Rh", -8.34, 2.05, -2.11], ["Rh", -16.61, -2.51, 7.71], ["Rh", -5.53, 2.38, -1.16], ["Rh", -13.88, 0.95, 1.85], ["Rh", -13.88, 2.09, 4.59], ["Rh", -16.6, 0.9, 1.29], ["Rh", -11.1, 2.18, 5.2], ["Rh", -13.87, 0.58, 8.35], ["Rh", -8.37, 5.68, -2.03], ["Rh", -16.63, 0.45, 7.56], ["Rh", -5.55, 5.36, -1.21], ["Rh", -13.89, 3.98, 2.4], ["Rh", -13.84, 6.14, 4.33], ["Rh", -16.62, 4.03, 1.45], ["Rh", -11.03, 5.92, 5.08], ["Rh", -13.84, 3.75, 8.38], ["Rh", -8.35, 8.62, -2.01], ["Rh", -16.65, 4.1, 7.48], ["Rh", -11.08, 5.44, 11.5], ["Rh", -13.9, 6.84, 1.65], ["Rh", -8.34, -3.66, 4.57], ["Rh", -11.12, -5.6, 1.25], ["Rh", -11.03, 8.93, 5.24], ["Rh", -13.84, 7.26, 8.33], ["Rh", -8.26, -4.21, 11.09], ["Rh", -11.06, -5.4, 7.82], ["Rh", -11.06, 8.39, 11.79], ["Rh", -8.29, -1.96, 2.06], ["Rh", -8.37, -0.73, 4.6], ["Rh", -11.09, -2.63, 1.11], ["Rh", -5.52, -0.72, 5.06], ["Rh", -8.23, -2.34, 8.36], ["Rh", -8.28, -0.56, 11.06], ["Rh", -11.04, -2.51, 7.49], ["Rh", -16.65, -6.83, 5.27], ["Rh", -8.35, 0.94, 1.87], ["Rh", -8.37, 2.21, 4.6], ["Rh", -11.14, 1.19, 1.12], ["Rh", -5.56, 2.25, 5.17], ["Rh", -8.33, 0.78, 8.4], ["Rh", -8.29, 2.34, 11.02], ["Rh", -11.12, 0.53, 7.86], ["Rh", -16.67, -3.9, 5.11], ["Rh", -8.29, 4.09, 2.37], ["Rh", -8.25, 5.67, 4.64], ["Rh", -11.04, 4.09, 1.56], ["Rh", -5.52, 5.24, 5.37], ["Rh", -8.28, 4.05, 8.32], ["Rh", -8.29, 5.44, 10.94], ["Rh", -11.01, 4.28, 7.44], ["Rh", -16.68, -0.94, 5.02], ["Rh", -8.26, 7.04, 1.83], ["Rh", -8.26, 8.81, 4.64], ["Rh", -11.12, 7.06, 1.19], ["Rh", -16.64, 2.75, -1.14], ["Rh", -8.25, 7.1, 8.41], ["Rh", -19.41, 2.15, 4.58], ["Rh", -11.05, 7.22, 7.81], ["Rh", -16.66, 2.22, 5.15], ["Rh", -8.26, 10.02, 1.88], ["Rh", -2.74, -0.71, 4.11], ["Rh", -5.48, -2.29, 1.24], ["Rh", -16.7, 5.64, -1.55], ["Rh", -19.41, 3.71, 2.16], ["Rh", -13.9, -6.87, 4.51], ["Rh", -5.47, -2.44, 7.61], ["Rh", -16.62, 5.81, 5.09], ["Rh", -2.74, 0.93, 1.81], ["Rh", -13.89, -4.02, -1.96], ["Rh", -5.54, 0.89, 1.36], ["Rh", -11.14, -4.06, -1.45], ["Rh", -13.89, -5.32, 2.01], ["Rh", -13.89, -3.88, 4.51], ["Rh", -5.54, 0.76, 7.83], ["Rh", -11.09, -3.85, 5.0], ["Rh", -13.87, -2.3, -4.5], ["Rh", -13.9, -0.87, -1.88], ["Rh", -5.54, 4.02, 1.53], ["Rh", -11.14, -0.79, -1.3], ["Rh", -13.86, -2.45, 1.85], ["Rh", -13.91, -0.89, 4.5], ["Rh", -16.63, -2.53, 1.28], ["Rh", -11.13, -0.82, 5.37], ["Rh", -13.87, 0.71, -4.68], ["Rh", -13.89, 2.35, -2.11], ["Rh", -5.51, 7.03, 1.01], ["Rh", -11.09, 2.36, -1.48], ["Rh", -13.89, 3.67, -4.65], ["Rh", -13.91, 5.6, -2.32], ["Rh", -5.52, 10.01, 1.33], ["Rh", -11.05, 5.53, -1.07], ["Rh", -13.89, 7.24, -4.8], ["Rh", -8.33, -4.09, -2.2], ["Rh", -11.1, -5.4, -5.3], ["Rh", -11.09, 8.48, -1.47]]}, "notes_on_the_results": {"doubts": ["The perfect crystal has few or slow carriers, which so few k-points sample poorly, so with few or weak defects the value may be off severalfold."]}, "run_times": ["relaxations with the learned potential PET-MAD, and not DFT, 5 runs (57 to 212 atoms): 24 to 52 s each on 4 vCPUs (AMD EPYC, Intel Xeon).", "PBEsol relaxation, in VASP, 5 runs (200 to 212 atoms): 2,346 to 8,932 s each on 32 vCPUs (AMD EPYC).", "r²SCAN single point with optical matrix elements, in VASP, 6 runs (200 to 212 atoms): 1,349 to 4,331 s each on 32 vCPUs (AMD EPYC, Intel Xeon).", "PBEsol single point with optical matrix elements, in VASP, 6 runs (200 to 212 atoms): 780 to 2,325 s each on 32 vCPUs (AMD EPYC, Intel Xeon).", "LDA single point with optical matrix elements, in VASP, 6 runs (200 to 212 atoms): 818 to 2,207 s each on 32 vCPUs (AMD EPYC, Intel Xeon)."]}